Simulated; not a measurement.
{"formula": "Sn4Bi2P", "space_group": "R-3m", "property": "Mössbauer parameters", "of": {"nucleus": "119Sn"}, "method": {"name": "r²SCAN+rVV10", "program": "dft", "known_error": "In our tests its isomer shifts missed 27 measured ones by 0.12 mm/s on average, and its splittings were typically a quarter off, and too large for tin(II)."}, "notes": ["The parameters are for atoms at rest. Velocities are for the γ ray of 23.87 keV. The splitting has the sign of eQVzz, for the excited level's tabulated quadrupole moment Q of −132 mb (Stone, IAEA, INDC(NDS)-0833, 2021). A site's number counts its element's sites in the structure's order.", "The isomer shift is against CaSnO₃ or SnO₂, from the density at the nucleus by a straight line that is fitted to the measured shifts of 27 sites. How well it ranks similar crystals hasn't been tested.", "Spin–orbit coupling is left out, which can move the gradients at and beside Sn and Bi. In our tests it moved some heavy elements' by next to nothing, and Bi's in Bi₂Se₃ by over half."], "values": {"sites": {"Sn1": {"isomer_shift_mm_per_s": 2.5, "quadrupole_splitting_mm_per_s": 0.14, "Vzz_1e21_V_per_m2": -1.72, "asymmetry": 0, "Vzz_axis": "along c"}, "Sn2": {"isomer_shift_mm_per_s": 2.96, "quadrupole_splitting_mm_per_s": 0.08, "Vzz_1e21_V_per_m2": -0.93, "asymmetry": 0, "Vzz_axis": "along c"}}, "mean_isomer_shift_mm_per_s": 2.73}, "structure": {"cell": {"a": 4.273, "c": 37.479}, "sites": [["Sn", "6c", 0, 0, 0.14], ["Sn", "6c", 0, 0, 0.2957], ["Bi", "6c", 0, 0, 0.4278], ["P", "3a", 0, 0, 0]], "relaxed_in": "r²SCAN+rVV10", "starting_structure": "a calculated one from the Open Quantum Materials Database"}, "ground_state": {"method": "r²SCAN+rVV10", "program": "dft", "energy_above_hull_meV_per_atom": 89, "magnetic_order": "none"}, "notes_on_the_results": {"notes": ["At Sn1, a coarser mesh of k-points changes the quadrupole splitting by 0.02 mm/s.", "By Löwdin's projections, Sn1's valence shell holds 1.57 s and 2.42 p electrons, of which the p orbital along the axis of Vzz holds 0.83 electrons, and the two across it 0.80 each on average; Sn2's valence shell holds 1.71 s and 2.07 p electrons, of which the p orbital along the axis of Vzz holds 0.70 electrons, and the two across it 0.69 each on average. These counts move charge from anions to cations, so they compare only between sites with like neighbours, and to about 0.03 electron. In our tests an imbalance of under 0.2 electron followed the gradient poorly. In a few test crystals an s electron was worth about +3.6 mm/s of shift, and a p electron −0.4."]}, "run_times": {"this_property": ["r²SCAN+rVV10 single point with electric field gradients, 2 runs (7 atoms): 13 s (2,700 k-points) and 16 s (1,024 k-points) on 16 vCPUs (Intel Xeon).", "r²SCAN+rVV10 single point (7 atoms, 578 k-points): 38 s on 4 vCPUs (Intel Xeon).", "Together these used 10 vCPU-minutes."]}}